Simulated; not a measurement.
{"formula": "V6CoSn", "space_group": "Pm-3", "property": "electric field gradients and quadrupole couplings", "method": {"name": "r²SCAN", "program": "dft", "known_error": "In our tests on 74 crystals, none a known magnet or with a U, 83 quadrupole couplings lay typically 10% from the measured ones, but small ones can be far off, and in four salts with nearly degenerate d orbitals Fe's Mössbauer splittings were mostly 1.6 to 3 times too large."}, "notes": ["The gradients are for atoms at rest. Vzz is the tensor's principal value of largest size. A coupling is the size of eQVzz/h, for the isotope's tabulated quadrupole moment Q (Stone, IAEA, INDC(NDS)-0833, 2021).", "Spin–orbit coupling is left out, which can move the gradients at and beside Sn. In our tests it moved some heavy elements' by next to nothing, and Bi's in Bi₂Se₃ by over half.", "The remaining notes are on the crystal's structure and ground state.", "r²SCAN puts the magnetic metals Cr, Fe and Co too low in energy beside many of their compounds, so one that has been made can seem unstable, most of all where that element is among its competing phases.", "r²SCAN can give a metal moments that are too large, or that the real one lacks, and can choose the wrong order."], "caution": "Some of these results are doubtful; see the notes after them.", "structure": {"cell": {"a": 4.796}, "sites": [["V", "6f", 0.2343, 0, 0.5], ["Co", "1a", 0, 0, 0], ["Sn", "1b", 0.5, 0.5, 0.5]], "relaxed_in": "r²SCAN", "starting_structure": "a calculated one from the Open Quantum Materials Database"}, "values": {"sites": {"V": {"Vzz_1e21_V_per_m2": 3.1, "asymmetry": 0.92, "Vzz_axis": "along ⟨100⟩", "isotope": "51V", "quadrupole_coupling_size_MHz": 3.89, "highest_NQR_line_MHz": 0.759}, "Co": {"Vzz_1e21_V_per_m2": 1.23, "asymmetry": 0.31, "isotope": "59Co", "quadrupole_coupling_size_MHz": 12.5, "highest_NQR_line_MHz": 2.65}, "Sn": {"Vzz_1e21_V_per_m2": -0.61, "asymmetry": 0.85}}}, "ground_state": {"method": "r²SCAN", "program": "dft", "energy_above_hull_meV_per_atom": 110, "magnetic_order": "antiferromagnetic"}, "notes_on_the_results": {"notes": ["By Löwdin's projections, V's d orbitals hold 4.07 electrons, and dxy + dx²−y² − (dxz + dyz)/2 − dz² is −0.20, with z along the axis of Vzz. These counts move charge from anions to cations, so they compare only between sites with like neighbours, and to about 0.03 electron. A positive imbalance makes Vzz more positive, but uneven p orbitals, which aren't counted, often outweigh it.", "At Co and Sn, a coarser mesh of k-points may change the gradient by up to a quarter, or by 0.04 × 10²¹ V/m² where it is small.", "The gradients are those of the magnetic state, whose order, uneven filling of the orbitals or slight distortion can give a site a gradient or an asymmetry that the structure's symmetry forbids. Where it makes a site's atoms differ, the largest is given. Vzz runs from −2.55 to +3.10 at V. An NQR line leaves out the hyperfine field of that order, which would split it.", "Where the asymmetry is near 1, Vzz's sign and axis say little.", "The remaining notes are on the crystal's structure and ground state.", "In its magnetic order, a distortion strains the crystal by up to 0.5% and shifts atoms by up to 0.01 Å, which is averaged out in the structure that is given."]}, "run_times": {"this_property": ["r²SCAN single point with electric field gradients, 2 runs (16 atoms, spin-polarised): 85 s (900 k-points) and 1.8 min (432 k-points) on 16 vCPUs.", "r²SCAN single point (16 atoms, 432 k-points, spin-polarised): 58 s on 16 vCPUs (AMD EPYC).", "Together these used 67 vCPU-minutes."]}}